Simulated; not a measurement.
{"formula": "VFePd4", "space_group": "Pmmm", "property": "plasma frequency and Fermi velocity", "method": {"name": "r²SCAN", "program": "The DFT code and BoltzTraP2 26.3.1", "known_error": "In our tests on 28 metals, its plasma frequencies missed the measured ones by 13% in the median and were mostly too high, most of all in the magnets Fe and FeSn, at 1.7 and 2.6 times the measured."}, "notes": ["BoltzTraP2 interpolated the bands from 402 irreducible k-points. The sums over the Fermi surface are at 300 K, without spin–orbit coupling. The plasma frequency is Drude's, unscreened. All electrons are taken to have one mean free path λ, which isn't calculated. Correlations that make electrons heavier are left out.", "These are the figures of the magnetic order that is given, and can change much with that order.", "The remaining notes are on the crystal's structure and ground state.", "r²SCAN puts the magnetic metals Cr, Fe and Co too low in energy beside many of their compounds, so one that has been made can seem unstable, most of all where that element is among its competing phases.", "r²SCAN can give a metal moments that are too large, or that the real one lacks, and can choose the wrong order."], "values": {"plasma_frequency_eV": 4.37, "rms_fermi_velocity_1e5_m_per_s": 3.94, "resistivity_times_mean_free_path_1e-16_ohm_m2": 11.3, "lowest_plasma_frequency_eV": 2.84, "highest_plasma_frequency_eV": 5.68, "resistivity_times_mean_free_path_along_best_axis_1e-16_ohm_m2": 7.13, "resistivity_times_mean_free_path_along_worst_axis_1e-16_ohm_m2": 26.6, "spin_polarisation_of_current_percent": 16}, "structure": {"cell": {"a": 2.791, "b": 3.7, "c": 8.309}, "sites": [["V", "1a", 0, 0, 0], ["Fe", "1h", 0.5, 0.5, 0.5], ["Pd", "2q", 0, 0, 0.3384], ["Pd", "2t", 0.5, 0.5, 0.1612]], "relaxed_in": "r²SCAN", "starting_structure": "a calculated one from the Open Quantum Materials Database"}, "ground_state": {"method": "r²SCAN", "program": "dft", "energy_above_hull_meV_per_atom": 32, "magnetic_order": "ferrimagnetic"}, "notes_on_the_results": {"notes": ["The plasma frequency is 5.68 eV along a, 4.13 along b and 2.84 along c, with a root mean square of 4.37.", "The resistivity times λ is 7.13 × 10⁻¹⁶ Ω m² along a, 11.4 along b and 26.6 along c, with a harmonic mean of 11.3.", "The mean plasma frequency is 3.32 eV for the majority spin and 2.84 eV for the minority spin, which add in squares. In these sums the two spins have 0.19 and 0.48 states per eV and atom, with root-mean-square velocities of 5.58 and 3.04 × 10⁵ m/s. With one relaxation time, the current's spin polarisation is 16%, in favour of the majority spin."]}, "run_times": {"this_property": ["r²SCAN single point with band energies, 3 runs (6 atoms, 1,050 k-points, spin-polarised): from 15 s (bands at 402 k-points) to 23 s (bands at 320 k-points) on 16 vCPUs (AMD EPYC), summing to 55 s.", "BoltzTraP2, band interpolation and Boltzmann transport, 2 runs (6 atoms, 15 bands): 9 s (150 irreducible k-points) and 9 s (402 irreducible k-points) on 4 vCPUs (AMD EPYC).", "Together these used 16 vCPU-minutes."]}}